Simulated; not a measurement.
{"formula": "Zr6RhGe2", "space_group": "P-62m", "property": "relaxed structure and formation energy", "method": {"name": "r²SCAN", "program": "dft", "known_error": "On alloys and other crystals with few anions or none in our tests, it missed measured formation enthalpies by 0.05 eV per atom and volumes by 1.5% on average. Its competing phases and elements may have used any of our builds. Put on one zero, their energies agreed within 0.13 meV per atom in nine of ten, but about one magnetic run in fifty ended in another state."}, "notes": ["The hull is built from a list of measured and predicted phases of these elements, in the same method. Most of those were relaxed by a learned potential and then loosely by DFT, which in a few left the potential's cell as it was.", "In our tests the cohesive energies of 22 transition metals missed by 0.4 eV per atom on average, and a compound carries its elements' errors in proportion.", "The states at the Fermi level are averaged over about 0.1 eV.", "A label such as Zr1 counts that element's sites, in the structure's order.", "The formation energy is relative to ω-Zr (lower in r²SCAN than its usual form), fcc Rh and diamond Ge.", "Our list of phases has no other structure of this formula, so none was compared."], "values": {"formation_energy_eV_per_atom": -0.682, "energy_above_hull_meV_per_atom": 51, "cohesive_energy_eV_per_atom": 5.94, "band_gap_eV": 0.0, "states_at_fermi_level_per_eV_per_atom": 1.17, "unenhanced_sommerfeld_coefficient_mJ_per_K2_per_mol_of_atoms": 2.76, "density_g_per_cm3": 7.29, "volume_Å3_per_atom": 20.13, "magnetic_order": "none", "dimensions_of_bonding": 3, "is_polar": false, "nearest_neighbours_Å": {"Zr–Rh": 2.66, "Zr–Ge": 2.88}, "neighbours": {"Zr1": "4 Ge at 2.92 Å, 8 Zr (2 at 3.09, 4 at 3.29 and 2 at 3.59 Å) and 1 Rh at 3.15 Å", "Zr2": "2 Rh at 2.66 Å, 2 Ge at 2.88 Å and 10 Zr at 3.09 to 3.59 Å", "Rh": "9 Zr (6 at 2.66 and 3 at 3.15 Å)", "Ge": "9 Zr (3 at 2.88 and 6 at 2.92 Å)"}, "shortest_distances_of_other_pairs_Å": {"Rh–Rh": 3.59, "Ge–Ge": 3.59}, "lowest_mixture_of_other_formulas": [{"formula": "Zr2Ge", "space_group": "I4/mcm", "share_of_atoms": 0.667, "formation_energy_eV_per_atom": -0.806, "structure_is_by_analogy": true}, {"formula": "Zr7Rh3", "space_group": "P6_3mc", "share_of_atoms": 0.278, "formation_energy_eV_per_atom": -0.532, "structure_is_from": "Alexandria"}, {"formula": "ZrRh", "space_group": "Pnma", "share_of_atoms": 0.056, "formation_energy_eV_per_atom": -0.871, "structure_is_from": "the Materials Project"}], "energy_above_that_mixture_meV_per_atom": 51}, "structure": {"cell": {"a": 7.637, "c": 3.587}, "sites": [["Zr", "3f", 0.4124, 0, 0], ["Zr", "3g", 0.7425, 0, 0.5], ["Rh", "1a", 0, 0, 0], ["Ge", "2d", "1/3", "2/3", 0.5]], "relaxed_in": "r²SCAN", "before_relaxation": {"source": "a guess, made by putting other elements into a known structure and scaling its cell", "space_group": "P-62m", "cell": {"a": 7.844, "c": 3.423}, "sites": [["Zr", "3f", 0.3935, 0, 0], ["Zr", "3g", 0.7515, 0, 0.5], ["Rh", "1a", 0, 0, 0], ["Ge", "2d", "1/3", "2/3", 0.5]]}}, "notes_on_the_results": {"notes": ["DFT reaches this structure both by itself and after a learned potential has taken the relaxation's first steps. No distortion of lower symmetry was looked for, except any that an order of spins or orbitals brings, so the crystal may be unstable against one.", "No lower state came from starting with parallel or opposed spins."]}, "run_times": {"relaxation_and_ground_state": ["The learned potential PET-MAD, first guess at the structure, which DFT may not use (9 atoms): 14 s on 4 vCPUs (AMD EPYC).", "r²SCAN single point, 16 runs (9 atoms): from 10 s (250 k-points, light settings) to 52 s (250 k-points, spin-polarised, light settings) on 4 vCPUs (AMD EPYC), summing to 7.7 min.", "r²SCAN single point, 3 runs (18 atoms, spin-polarised, light settings): from 14 s (5×5×5 k-mesh) to 34 s (180 k-points) on 16 vCPUs (AMD EPYC), summing to 71 s.", "r²SCAN relaxation, 2 runs (9 atoms): 19 s (128 k-points, 6 steps) and 22 s (275 k-points, 5 steps) on 4 vCPUs (AMD EPYC).", "r²SCAN single point with band energies (9 atoms, 275 k-points, bands at 132 k-points): 14 s on 16 vCPUs (AMD EPYC).", "Together these used 57 vCPU-minutes."]}}